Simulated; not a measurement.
{"formula": "SrMg2N2", "space_group": "P-3m1", "property": "point defect", "of": {"defect": "Li on Sr's site"}, "method": {"name": "DD-RSH-CAM supercell at one k-point, with the atoms held where r²SCAN left them after a search in PBEsol, and corrected for its size", "program": "VASP 6.6.1, with our DFT code for the band gap and the permittivities, and pydefect 0.10.1 for the correction", "known_error": "Four deep acceptors' levels were 0.4 to 1.2 eV deeper than measured."}, "notes": ["Charges from +1 to −1 were calculated, in a supercell of 60 atoms whose images lie 9.6 Å apart. There, at one mean-value k-point, away from Γ, VASP relaxed eight defect structures with PBEsol, and then, with r²SCAN, the best at each charge that the defect held. A relaxation stops, often at its first step in the second functional, once it is predicted to gain under 4 meV more in the first or 8 meV in the second, and that gain is counted. One that runs out of steps may have up to 50 meV left. The size correction (after Kumagai and Oba) uses a static permittivity of 14.4 to 19.1 by axis.", "The remaining notes are on the crystal's structure and ground state.", "The gap in r²SCAN is typically 20 to 30% too narrow, by our tests."], "caution": "Some of these results are doubtful; see the notes after them.", "structure": {"cell": {"a": 3.612, "c": 6.346}, "sites": [["Sr", "1a", 0, 0, 0], ["Mg", "2d", "1/3", "2/3", 0.3694], ["N", "2d", "1/3", "2/3", 0.7195]], "relaxed_in": "r²SCAN", "starting_structure": "a calculated one from the Materials Project"}, "values": {"host_band_gap_eV": 3.33, "stable_charges": [0, -1], "further_charges_may_be_stable": true, "transition_levels": [{"charges": "0/-1", "above_valence_band_eV": 0.69, "below_conduction_band_eV": 2.64}]}, "ground_state": {"method": "r²SCAN", "program": "our DFT code", "energy_above_hull_meV_per_atom": 0, "magnetic_order": "none"}, "notes_on_the_results": {"notes": ["VASP then ran DD-RSH-CAM on two of the defect's structures and on the perfect cell, with the atoms held. Those are the states that were stable in r²SCAN or might become so, and the hybrid hasn't tested any other charge. The valence-band top is the perfect cell's highest level, moved by r²SCAN's step from its k-point to the true top, and the gap of 3.3 eV is DD-RSH-CAM's by our DFT code. DD-RSH-CAM's share of exact exchange falls from 100% at short range to 19% at long range, which is the inverse of the crystal's electronic permittivity, and is half way between at 0.4 Å.", "As the Fermi level rises through the gap, the defect's charge goes from 0 to −1. (0/−1) lies 0.69 eV above the valence-band top and 2.64 eV below the conduction-band bottom. No positive state was found to be stable in the gap (but no starting structure put a second hole into the first one's distortion).", "Counting from the valence-band top, the study from r²SCAN's energies, in HSE06's gap of 2.9 eV, has (0/−1) at 0.31 eV. That puts (0/−1) 2.60 eV below HSE06's conduction-band bottom. That study's energy at a charge of 0 isn't plain r²SCAN's, whose self-interaction tends to spread a carrier. The trapped hole's energy is taken from its orbital, as calculated in the same structure without that carrier.", "At a charge of −1, it has 3 N at 2.40 to 2.44 Å and 3 Mg at 2.71 Å, where Sr had 6 N at 2.74 Å and 6 Mg at 3.14 Å (of which 3 Mg are now 3.48 Å away and 3 N are now 3.21 to 3.24 Å away), and lies 0.6 Å off the site. At a charge of 0, with one unpaired electron and 64% of the atoms' spin on one N, it has 3 N at 2.32 to 2.43 Å and 3 Mg at 2.64 to 2.72 Å, where Sr had 6 N at 2.74 Å and 6 Mg at 3.14 Å (of which 3 Mg are now 3.48 to 3.63 Å away and 3 N are now 3.23 to 3.37 Å away), and lies 0.6 Å off the site.", "With self-interaction taken out, the study in r²SCAN traps a hole 0.31 eV from the valence-band top, at a charge of 0. Methods can differ by half an eV or more on such a carrier, even on one structure.", "Places off the site weren't searched at a charge of −1, and so small an ion may lie lower at one. Only the nearest neighbours are listed, so longer bonds may be left out."]}, "run_times": {"this_property": ["Our DFT code, r²SCAN DFPT permittivity and Born charges with their ground state (5 atoms, 243 k-points, further k-points of its own for the field's response): 14 s on 4 vCPUs (AMD EPYC).", "Our DFT code, RPA@r²SCAN dielectric matrix at one q-point with its ground state (5 atoms, 9 k-points, 643 empty bands, 150 eV screening cutoff): 5 s on 4 vCPUs (AMD EPYC).", "Our DFT code, DD-RSH-CAM single point (5 atoms, 196 k-points): 11 s on 16 vCPUs (AMD EPYC).", "Our DFT code, DD-RSH-CAM's screened stand-in single point with band energies (5 atoms, 196 k-points, bands at 3 k-points): 21 s on 16 vCPUs (AMD EPYC).", "Our DFT code, r²SCAN single point (5 atoms, 196 k-points): 7 s on 4 vCPUs (Intel Xeon).", "Our DFT code, HSE06 single point with band energies (5 atoms, 196 k-points, bands at 3 k-points): 18 s on 16 vCPUs (AMD EPYC).", "Our DFT code, r²SCAN single point with band energies (5 atoms, 288 k-points, bands at 4 k-points): 7 s on 4 vCPUs (Intel Xeon).", "Our DFT code, r²SCAN DFPT Γ-point phonons, permittivity and Born charges with their ground state (5 atoms, 243 k-points, further k-points of its own for the field's response): 26 s on 4 vCPUs (AMD EPYC).", "pydefect, finite-size charge corrections, 14 runs: 2 to 3 s each on 4 vCPUs (AMD EPYC), summing to 37 s.", "Its runs, timed or not, include those on the perfect crystal, and the semilocal search for the defect's structures."]}}